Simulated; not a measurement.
{"formula": "ZnGa2S4", "space_group": "I-42m", "property": "band gap under pressure", "method": {"name": "r²SCAN, from cells of slightly less and more volume with the shape and atoms relaxed, at 0 K", "program": "dft", "known_error": "In our tests of r²SCAN on nine mostly stiff crystals without moments, the gap's dE/d ln V was on average 1.0 eV from the measured one and its dE/dP 7 meV per GPa, though a soft crystal's error per GPa can be many times that."}, "notes": ["The remaining notes are on the crystal's structure and ground state.", "The gap in r²SCAN is typically 20 to 30% too narrow, by our tests."], "caution": "The crystal's structure or ground state is in some doubt; see the notes after the results.", "values": {"gap_slope_with_pressure_meV_per_GPa": 65.5, "gap_slope_with_log_volume_eV": -3.46, "least_direct_gap_slope_with_log_volume_eV": -3.46, "hydrostatic_bulk_modulus_GPa": 52.8}, "structure": {"cell": {"a": 5.192, "c": 10.801}, "sites": [["Zn", "2a", 0, 0, 0], ["Ga", "4d", 0, 0.5, 0.25], ["S", "8i", 0.2392, 0.2392, 0.377]], "relaxed_in": "r²SCAN", "starting_structure": "a calculated one from the Alexandria database"}, "ground_state": {"method": "r²SCAN", "program": "dft", "energy_above_hull_meV_per_atom": 9, "band_gap_eV": 2.49, "magnetic_order": "none"}, "notes_on_the_results": {"notes": ["With 2% less and more volume (steps of 0.02 in ln V), and the shape and atoms relaxed, the pressure changes by +1.10 and −1.01 GPa, which is a bulk modulus of 52.8 GPa. Each 1% of volume changes a by 0.29% and c by 0.42%.", "The r²SCAN gap changes by +67 meV when squeezed and by −71 meV when stretched, so dE/d ln V is −3.46 eV and dE/dP is 65.5 meV per GPa.", "The gap stays direct, so the least direct gap has nearly the same slope.", "The remaining notes are on the crystal's structure and ground state.", "The crystal lies 9 meV per atom above another structure of this formula, one from the Materials Project in space group I-4."]}, "run_times": {"this_property": ["r²SCAN relaxation in a fixed cell, 5 runs (7 atoms, 245 k-points): from 10 s (2 steps) to 15 s (4 steps) on 4 vCPUs (AMD EPYC), summing to 65 s.", "r²SCAN single point with band energies, 3 runs (7 atoms, 75 k-points, bands at 40 k-points): 6 to 13 s each on 4 vCPUs (AMD EPYC), summing to 31 s.", "Together these used 6.4 vCPU-minutes."]}}